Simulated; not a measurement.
{"formula": "La5Ni2Al3", "space_group": "Cmcm", "property": "surface energy and work function", "of": {"face": "(0 0 1)", "terminations": ["Ni, with La2Al2 at 0.63 Å beneath it as cut", "La3Al, with Ni at 1.98 Å beneath it as cut"]}, "method": {"name": "r²SCAN on a slab", "program": "dft", "known_error": "In our r²SCAN tests, work functions were 0.2 eV too low on average and up to 0.7 (37 faces of 16 crystals), and five elements' mean surface energies within 21% of measurement; compounds' are untested."}, "notes": ["The slab has no spin, so any moment that Ni would take up at the face is left out.", "The surface stress is rough: in our test on one face of a metal, it went from 0.8 to 1.9 N/m with the mesh and the thickness.", "The cut breaks 16.3 La–Al (3.27 to 3.71 Å), 12.2 La–La (3.41 to 4.17 Å), 4.1 La–Ni (2.74 to 3.27 Å) and 2.0 Ni–Al (2.45 Å) bonds per nm², for the two new faces together.", "The slab's two sides differ, so its energy and stress are their means, and any pair of numbers is in the order of the terminations.", "The slab is bare and stoichiometric. A learned potential (PET-OMat) chose its cut and starting positions, from which r²SCAN relaxed it, with its middle held. A reconstruction may have been missed, and no other thickness was tried."], "values": {"mean_surface_energy_J_per_m2": 1.01, "work_function_eV": [3.1, 3.02], "mean_tensile_surface_stress_averaged_over_directions_N_per_m": 0.7, "outer_atoms_move_out_from_slab_middle_A": [{"Ni": -0.47}, {"La": -0.17, "Al": 0.0}]}, "structure": {"cell": {"a": 14.283, "b": 6.885, "c": 10.439}, "sites": [["La", "4c", 0, 0.1051, 0.25], ["La", "8e", 0.3751, 0, 0], ["La", "8g", 0.2168, 0.7552, 0.25], ["Ni", "8f", 0, 0.1699, 0.5606], ["Al", "4c", 0, 0.6209, 0.25], ["Al", "8e", 0.1459, 0, 0]], "relaxed_in": "r²SCAN", "starting_structure": "a calculated one from the Materials Project", "slab": {"atoms": 20, "thickness_A": 10.4, "surface_cell": {"a": 6.89, "b": 7.93, "gamma": 64.3}}}, "ground_state": {"method": "r²SCAN", "program": "dft", "energy_above_hull_meV_per_atom": 3, "magnetic_order": "none"}, "run_times": {"this_property": ["The learned potential PET-OMat, first guess at the structure, which DFT may not use (20 atoms): 8 s on 4 vCPUs (AMD EPYC).", "The learned potential PET-OMat, screening and relaxations of candidate slabs, 3 runs (at most 112 atoms): from 33 s (1 face) to 6.1 min (14 faces) on 16 vCPUs (AMD EPYC), summing to 7.7 min.", "r²SCAN relaxation in a fixed cell, 3 runs (cell with vacuum): from 55 s (20 atoms, 36 k-points, 5 steps) to 96 s (40 atoms, 24 k-points, 5 steps) on 16 vCPUs (AMD EPYC), summing to 4.1 min.", "r²SCAN single point, 6 runs: from 31 s (20 atoms, 448 k-points) to 1.8 min (40 atoms, 48 k-points, cell with vacuum) on 16 vCPUs (AMD EPYC), summing to 7.0 min.", "Together these used 5.0 vCPU-hours.", "These runs were for 3 cuts of its faces together."]}}